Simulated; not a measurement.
{"material": "amorphous SiO₂/largely crystalline HfO₂ with an oxide layer of 75% Sr and 25% Ge", "family": "dipole layers between amorphous silica and largely crystalline hafnia", "design": {"dopant": "Ge", "codopant": "Sr", "share": 75}, "added_cations_1e14_per_cm2": {"Ge": 1.81, "Sr": 5.44}, "method": "Learned potentials made this structure. NEP89 quenched the two films, and PET-MAD relaxed them, and then, with every mass set to 25 u, melted the middle of the stack at 5000 K, held it at 3200 K for 4.5 ps, cooled it to 1400 K in 9 ps and then to 100 K, and relaxed it. r²SCAN at 500 eV (PAW, Γ point, dipole correction) then relaxed it for up to 12 steps, towards 0.12 eV/Å. Atoms tagged 0 stayed where the potentials put them, and those tagged 2 moved as one body. The undoped stacks' and crystalline oxides' values were calculated beforehand in the DFT code, with the same PAW files. A threshold shift is the vacuum step of a blank, which is the same stack with a layer of HfO₂, less this stack's.", "check_against_measurements": "This method missed its check: for six elements, differences between mean shifts were 0.32 V off, where 0.25 was allowed and predicting no change gives 0.44. That supports a large change's direction, and not its size. The other quantities are unchecked. No measured shift was compared for Ge. Measured with Sr alone, in other stacks: the most negative of five caps of unknown dose (Kirsch et al., Applied Physics Letters, 2008), whose shifts were 0.25 to 0.6 V in size (Sivasubramani et al., VLSI Symposium 2007).", "limits": "There is no silicon channel, gate metal or fixed charge, and the layer was put at the interface by hand. The potentials have no explicit long-range electrostatics. PET-MAD's energies favour large dipoles more than r²SCAN's do, so it probably exaggerates differences between layers. The slab's free faces can set its gap. The melt's height is fixed by an assumed volume for each oxide, which the added thickness mostly repeats.", "note": "This is one small glass. Its step scatters from glass to glass by 0.6 to 1.2 V, depending on the layer, so only the mean of many is a prediction. A state's shares are as the DFT code divides it among the atoms, and another division would give other shares.", "zero_of_the_shifts": "The blank only adds HfO₂ to HfO₂, which should shift nothing, yet its vacuum step lies 0.26 ± 0.05 V from that of the stack with no layer, for an unknown cause. So the zero of these shifts is unsure by about that much, and those from the blank were mostly more negative than the measured ones.", "threshold_shift_of_all_cells_V": {"mean": -0.923, "standard_error": 0.083, "cells": 128, "mean_from_the_stack_with_no_layer": -0.659}, "r2SCAN": {"vacuum_step_hafnia_less_silica_eV": 0.392, "slab_gap_eV": 3.714, "highest_filled_state_shares": {"O": 0.96, "Si": 0.0, "Hf": 0.04, "Sr": 0.0, "Ge": 0.0}, "lowest_empty_state_shares": {"O": 0.67, "Si": 0.22, "Hf": 0.01, "Sr": 0.04, "Ge": 0.06}, "threshold_shift_V": -1.36, "largest_force_left_eV_per_angstrom": 0.818, "dopants": {"Ge": {"effective_coordination_number": 3.8, "oxygen_bond_angstrom": 1.765, "share_of_its_oxygens_on_Si": 0.38, "share_of_its_oxygens_on_Hf": 0.5}, "Sr": {"effective_coordination_number": 5.67, "oxygen_bond_angstrom": 2.564, "share_of_its_oxygens_on_Si": 0.32, "share_of_its_oxygens_on_Hf": 0.71}}, "Si_O_Si_bridges": 42, "oxygens_on_one_Si": 11, "O_O_bonds": 0}, "structure_from_the_learned_potentials": {"cell_angstrom": [10.5, 10.5, 29.0], "elements": "O O O Si O O Si O O Si Si Si O O Si Si O Si O Si O Si Si Si O O Si O Si O O O Si Si O O Si O O Si O O Si O O O O O O O O O O Si O Si Si O O Si O O O O O O O O Si O O O O Hf Hf O O O O O O O O Hf Hf O O Hf O O O Hf O O O O Hf Hf O O O O Hf O Hf O O O Hf O Hf Hf O O O O O Hf Hf Hf O O O Hf Hf O O Hf O Hf O O O Hf O Hf O O O O Hf O Hf O Sr O O O O O O Sr Ge O Sr Ge Sr Sr O O Sr O", "tags": "011011110011110001000010000011011101011110111101000011001110011110001010212112212221211212111111112222111222212212111221122122111222221121122211111111111111111111", "positions_angstrom": [[9.99, 1.163, 5.291], [3.509, 3.404, 12.51], [4.028, 8.429, 15.636], [6.334, 0.602, 7.081], [10.01, 7.967, 9.231], [9.397, 6.239, 10.988], [7.497, 3.881, 12.046], [2.249, 0.394, 11.734], [8.33, 4.993, 7.784], [7.31, 4.896, 9.048], [1.002, 3.046, 8.771], [4.244, 8.932, 9.594], [7.984, 8.823, 10.42], [0.155, 4.073, 9.736], [10.016, 8.405, 7.672], [2.273, 7.023, 6.901], [2.165, 5.665, 6.003], [8.672, 7.373, 10.017], [5.89, 4.426, 8.367], [10.462, 2.546, 6.08], [2.137, 4.033, 8.072], [7.879, 7.685, 5.858], [5.073, 7.234, 16.044], [8.198, 4.75, 6.167], [9.816, 9.944, 7.171], [5.176, 10.099, 6.529], [4.969, 8.501, 6.751], [7.59, 0.715, 6.062], [3.683, 4.877, 12.115], [7.386, 6.485, 9.509], [8.616, 7.689, 7.295], [3.76, 6.18, 12.933], [0.186, 5.24, 10.902], [10.342, 3.427, 13.369], [2.608, 6.528, 8.426], [7.66, 4.052, 10.408], [9.007, 10.452, 5.846], [2.602, 3.938, 15.191], [3.731, 5.168, 10.498], [6.932, 9.99, 10.015], [4.397, 1.565, 10.673], [3.49, 7.952, 6.306], [7.12, 5.815, 14.377], [10.393, 4.124, 14.85], [0.659, 2.002, 13.562], [5.243, 0.554, 13.055], [8.546, 9.016, 5.094], [8.808, 3.177, 12.785], [6.987, 0.029, 8.446], [0.841, 7.789, 6.95], [8.214, 6.169, 5.324], [1.482, 3.083, 5.72], [3.461, 7.837, 10.501], [5.62, 1.428, 11.753], [6.249, 7.796, 6.013], [5.566, 3.624, 6.968], [2.822, 6.416, 9.996], [7.162, 5.288, 12.801], [1.849, 1.948, 9.624], [2.477, 4.132, 6.488], [10.492, 2.224, 7.663], [6.25, 2.862, 12.235], [5.479, 9.395, 10.51], [3.237, 10.182, 9.344], [4.462, 5.837, 16.532], [5.664, 2.043, 7.281], [4.088, 3.887, 6.34], [4.992, 8.235, 8.34], [2.909, 0.959, 10.356], [6.736, 4.058, 5.92], [1.41, 6.264, 10.727], [9.41, 3.754, 5.737], [3.574, 0.45, 21.892], [4.924, 0.416, 19.986], [2.162, 5.707, 22.377], [8.294, 7.168, 18.345], [2.079, 9.206, 20.22], [8.783, 2.208, 23.857], [8.784, 9.204, 23.858], [10.167, 4.782, 19.484], [1.047, 0.457, 22.092], [6.298, 3.958, 22.092], [0.725, 9.208, 23.904], [6.898, 3.119, 16.608], [10.078, 0.456, 23.484], [7.971, 2.265, 20.313], [2.454, 7.713, 17.929], [2.163, 9.206, 22.377], [8.648, 3.19, 17.66], [8.784, 5.708, 23.859], [7.782, 9.429, 15.688], [8.357, 4.026, 19.456], [1.871, 2.182, 20.308], [5.217, 2.27, 20.516], [7.243, 5.597, 20.285], [7.572, 1.579, 15.666], [3.688, 4.117, 16.891], [5.119, 4.172, 20.055], [8.826, 7.451, 21.9], [3.533, 9.204, 23.85], [8.826, 0.452, 21.901], [0.724, 2.208, 23.905], [1.77, 8.488, 16.271], [3.677, 0.594, 18.559], [8.483, 7.809, 16.424], [6.299, 0.459, 22.092], [3.573, 3.954, 21.894], [1.045, 3.957, 22.089], [4.826, 7.457, 23.479], [4.988, 8.808, 19.751], [7.414, 9.208, 22.385], [2.161, 2.208, 22.376], [1.575, 10.346, 16.987], [5.972, 2.207, 23.905], [3.532, 3.895, 18.872], [1.638, 4.898, 17.312], [10.034, 0.194, 18.866], [4.826, 0.456, 23.477], [10.078, 3.956, 23.483], [8.341, 0.369, 19.769], [1.187, 2.364, 17.939], [1.048, 7.456, 22.091], [6.299, 7.458, 22.094], [1.462, 3.904, 19.238], [4.826, 3.956, 23.478], [5.973, 5.706, 23.906], [10.357, 8.196, 16.773], [3.294, 7.548, 19.704], [5.928, 6.944, 14.639], [7.413, 2.208, 22.384], [3.531, 2.205, 23.847], [3.533, 5.708, 23.849], [0.726, 5.706, 23.904], [10.078, 7.456, 23.483], [4.858, 2.571, 16.331], [6.554, 7.435, 19.36], [3.575, 7.452, 21.892], [2.113, 5.875, 20.225], [7.614, 9.056, 20.297], [8.823, 3.955, 21.901], [7.413, 5.708, 22.386], [5.973, 9.209, 23.905], [1.673, 0.597, 18.874], [4.882, 6.236, 19.581], [5.695, 10.37, 16.658], [6.6, 0.487, 18.753], [6.834, 4.526, 15.281], [8.461, 6.532, 14.889], [6.321, 3.932, 18.484], [6.088, 7.773, 17.226], [0.482, 4.455, 12.288], [3.376, 1.88, 14.27], [0.94, 0.229, 12.996], [6.995, 0.765, 11.033], [3.847, 8.54, 13.137], [1.276, 5.067, 15.566], [9.987, 1.423, 16.544], [10.424, 7.321, 19.55], [9.906, 10.155, 12.666], [1.975, 9.958, 14.188], [7.856, 0.246, 13.674], [1.492, 6.707, 15.115]]}, "structure_after_r2SCAN": {"cell_angstrom": [10.5, 10.5, 29.0], "elements": "O O O Si O O Si O O Si Si Si O O Si Si O Si O Si O Si Si Si O O Si O Si O O O Si Si O O Si O O Si O O Si O O O O O O O O O O Si O Si Si O O Si O O O O O O O O Si O O O O Hf Hf O O O O O O O O Hf Hf O O Hf O O O Hf O O O O Hf Hf O O O O Hf O Hf O O O Hf O Hf Hf O O O O O Hf Hf Hf O O O Hf Hf O O Hf O Hf O O O Hf O Hf O O O O Hf O Hf O Sr O O O O O O Sr Ge O Sr Ge Sr Sr O O Sr O", "tags": "011011110011110001000010000011011101011110111101000011001110011110001010212112212221211212111111112222111222212212111221122122111222221121122211111111111111111111", "positions_angstrom": [[9.99, 1.163, 5.291], [3.123, 2.973, 12.168], [3.798, 8.479, 15.34], [6.334, 0.602, 7.081], [10.002, 8.006, 9.231], [9.445, 6.275, 10.936], [7.33, 3.944, 11.923], [2.075, 0.395, 11.678], [8.33, 4.993, 7.784], [7.31, 4.896, 9.048], [1.006, 3.025, 8.752], [4.24, 8.819, 9.652], [7.942, 8.843, 10.394], [0.161, 4.07, 9.682], [10.016, 8.405, 7.672], [2.273, 7.023, 6.901], [2.165, 5.665, 6.003], [8.658, 7.405, 10.015], [5.89, 4.426, 8.367], [10.462, 2.546, 6.08], [2.137, 4.033, 8.072], [7.879, 7.685, 5.858], [4.885, 7.332, 15.775], [8.198, 4.75, 6.167], [9.816, 9.944, 7.171], [5.176, 10.099, 6.529], [4.969, 8.501, 6.751], [7.59, 0.715, 6.062], [3.735, 4.376, 11.873], [7.386, 6.485, 9.514], [8.616, 7.689, 7.295], [4.004, 5.564, 12.82], [0.17, 5.207, 10.872], [10.076, 3.364, 13.286], [2.608, 6.528, 8.426], [7.73, 4.019, 10.33], [9.007, 10.452, 5.846], [2.351, 3.956, 14.877], [3.729, 4.883, 10.3], [6.886, 10.024, 10.024], [4.325, 1.42, 10.48], [3.49, 7.952, 6.306], [6.936, 5.934, 14.12], [10.147, 4.13, 14.724], [0.294, 1.89, 13.506], [5.184, 0.812, 13.041], [8.546, 9.016, 5.094], [8.526, 3.137, 12.726], [6.987, 0.029, 8.446], [0.841, 7.789, 6.95], [8.214, 6.169, 5.324], [1.482, 3.083, 5.72], [3.61, 7.59, 10.526], [5.465, 1.517, 11.646], [6.249, 7.796, 6.013], [5.566, 3.624, 6.968], [2.888, 6.228, 9.963], [7.062, 5.406, 12.552], [1.819, 1.851, 9.503], [2.477, 4.132, 6.488], [10.492, 2.224, 7.663], [5.917, 3.107, 11.893], [5.459, 9.395, 10.506], [3.098, 9.957, 9.424], [4.258, 5.92, 16.2], [5.664, 2.043, 7.281], [4.088, 3.887, 6.34], [4.992, 8.235, 8.34], [2.806, 0.848, 10.309], [6.736, 4.058, 5.92], [1.511, 6.128, 10.801], [9.41, 3.754, 5.737], [3.403, 0.713, 21.546], [4.778, 0.676, 19.646], [1.99, 5.97, 22.031], [8.123, 7.38, 18.077], [1.909, 9.478, 19.867], [8.611, 2.471, 23.51], [8.613, 9.467, 23.511], [9.995, 5.02, 19.119], [0.875, 0.72, 21.745], [6.126, 4.222, 21.746], [0.553, 9.471, 23.557], [6.707, 3.237, 16.345], [9.907, 0.72, 23.138], [7.804, 2.517, 19.974], [2.29, 7.925, 17.627], [1.991, 9.47, 22.031], [8.477, 3.398, 17.354], [8.612, 5.972, 23.513], [7.66, 9.562, 15.487], [8.178, 4.278, 19.126], [1.654, 2.426, 19.958], [5.047, 2.519, 20.196], [7.073, 5.847, 19.955], [7.422, 1.711, 15.414], [3.469, 4.195, 16.559], [4.936, 4.42, 19.73], [8.654, 7.714, 21.553], [3.361, 9.468, 23.504], [8.655, 0.716, 21.554], [0.552, 2.471, 23.558], [1.572, 8.688, 15.987], [3.524, 0.833, 18.221], [8.324, 7.916, 16.156], [6.127, 0.722, 21.745], [3.401, 4.217, 21.547], [0.873, 4.22, 21.743], [4.654, 7.72, 23.132], [4.826, 9.063, 19.399], [7.243, 9.471, 22.038], [1.989, 2.471, 22.03], [1.418, 10.54, 16.649], [5.8, 2.47, 23.559], [3.359, 4.154, 18.546], [1.447, 5.144, 16.979], [9.889, 0.49, 18.516], [4.654, 0.719, 23.131], [9.907, 4.22, 23.137], [8.188, 0.64, 19.421], [1.17, 2.613, 17.547], [0.876, 7.719, 21.744], [6.128, 7.722, 21.747], [1.298, 4.162, 18.914], [4.654, 4.22, 23.132], [5.801, 5.97, 23.56], [10.211, 8.252, 16.462], [3.14, 7.793, 19.383], [5.75, 7.059, 14.371], [7.241, 2.471, 22.037], [3.359, 2.468, 23.501], [3.361, 5.971, 23.502], [0.554, 5.969, 23.557], [9.906, 7.719, 23.136], [4.673, 2.672, 16.057], [6.386, 7.675, 19.083], [3.403, 7.716, 21.546], [1.936, 6.117, 19.881], [7.446, 9.338, 19.944], [8.652, 4.218, 21.554], [7.242, 5.971, 22.039], [5.801, 9.472, 23.558], [1.532, 0.833, 18.564], [4.711, 6.486, 19.277], [5.552, 10.499, 16.332], [6.444, 0.77, 18.393], [6.653, 4.622, 14.987], [8.287, 6.644, 14.612], [6.162, 4.16, 18.176], [5.894, 7.902, 16.931], [0.289, 4.35, 12.226], [3.087, 1.716, 14.18], [0.669, 0.154, 12.787], [6.89, 0.849, 10.991], [3.07, 7.714, 13.101], [1.08, 5.148, 15.255], [9.853, 1.699, 16.252], [10.272, 7.548, 19.253], [9.682, 10.122, 12.257], [1.603, 9.796, 13.988], [7.715, 0.307, 13.485], [1.36, 6.758, 14.658]]}, "run_times": ["melt and quench of 2 cells with the learned potential PET-MAD, 64 runs (162 atoms): 2,434 to 6,188 s each on 4 vCPUs (AMD EPYC, Intel Xeon).", "r²SCAN relaxation, 128 runs (162 atoms): 106 to 1,242 s each on 16 vCPUs (AMD EPYC, Intel Xeon).", "HSE06 single point, 4 runs (162 atoms): 413 to 866 s each on 16 vCPUs (AMD EPYC, Intel Xeon)."]}